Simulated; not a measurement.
{"formula": "BeCl2", "space_group": "Ibam", "property": "relaxed structure and formation energy", "method": {"name": "r²SCAN+rVV10", "program": "dft", "known_error": "On crystals of molecules or chains in our tests, it missed measured formation enthalpies by 0.07 eV per atom and volumes by 3% on average. Its competing phases and elements may have used any of our builds. Put on one zero, their energies agreed within 0.13 meV per atom in nine of ten, but about one magnetic run in fifty ended in another state."}, "notes": ["A learned potential took the relaxation's first steps, and DFT finished it. No distortion of lower symmetry was looked for, except any that an order of spins or orbitals brings, so the crystal may be unstable against one.", "The hull is built from a list of measured and predicted phases of these elements, in the same method. Most of those were relaxed by a learned potential and then loosely by DFT, which in a few left the potential's cell as it was.", "The formation energy is relative to hcp Be and Cl₂ molecules.", "A real form can lie above another if it is made at high pressure or temperature. DFT can also misrank two forms, as r²SCAN puts rutile above anatase, and hcp Co above bcc.", "The gap of a halide in r²SCAN+rVV10 is typically 25 to 35% too narrow, by our tests."], "structure": {"cell": {"a": 5.155, "b": 9.693, "c": 5.204}, "sites": [["Be", "4a", 0, 0, 0.25], ["Cl", "8j", 0.2129, 0.1135, 0]], "relaxed_in": "r²SCAN+rVV10", "before_relaxation": {"source": "a measured one from the Crystallography Open Database", "space_group": "Ibam", "cell": {"a": 5.285, "b": 9.807, "c": 5.227}, "sites": [["Be", "4a", 0, 0, 0.25], ["Cl", "8j", 0.207, 0.1117, 0]]}}, "values": {"formation_energy_eV_per_atom": -1.692, "energy_above_hull_meV_per_atom": 16, "cohesive_energy_eV_per_atom": 3.86, "band_gap_eV": 6.96, "gap_is_direct": false, "least_direct_gap_eV": 7.21, "density_g_per_cm3": 2.04, "volume_Å3_per_atom": 21.67, "magnetic_order": "none", "dimensions_of_bonding": 1, "is_polar": false, "nearest_neighbours_Å": {"Be–Cl": 2.03}, "neighbours": {"Be": "4 Cl at 2.03 Å [BeCl₄ tetrahedron, angles 100 to 114°]", "Cl": "2 Be at 2.03 Å (80° apart)"}, "shortest_distances_of_other_pairs_Å": {"Be–Be": 2.6}, "lowest_mixture_of_other_formulas": [{"formula": "Cl2", "space_group": "Cmce", "share_of_atoms": 0.667, "formation_energy_eV_per_atom": -0.207, "structure_is_from": "the Materials Project"}, {"formula": "Be", "share_of_atoms": 0.333}], "energy_above_that_mixture_meV_per_atom": -1554}, "measured": ["Measured at an unlisted temperature: a = 5.285 Å, b = 9.807 Å and c = 5.227 Å (Zhurnal Neorganicheskoi Khimii 45, 1619, 2000; COD 1526848). The relaxed volume is 4.0% smaller. In the measured cell, the relaxed fractional coordinates put every atom within 0.04 Å of its measured place.", "The measured enthalpy of formation is −1.693 eV per atom, at 298 K, by calorimetry of reaction with chlorine, taken here to be of the form with space group Ibam (Gross et al., Transactions of the Faraday Society, 1966).", "A measured enthalpy of formation is usually for about 298 K, and from the elements in their standard states. It includes zero-point motion and the heat that the compound and its elements take up from 0 K, which a calculated formation energy leaves out.", "Measured on BeCl2 (phase not stated): cohesive energy 3.66 eV per atom (heats of formation).", "Measured on BeCl2 (phase not stated): cohesive energy 1058.1 kJ/mol (298 K, standard enthalpy of atomisation).", "Measured: density 1.899 g/cm³ (α' (metastable, orthorhombic body-centred, SiS2 type)).", "Measured: density 1.9 g/cm³ (orthorhombic, 298 K).", "Measured: formation enthalpy -494 kJ/mol (SiS2 type).", "Measured: formation enthalpy -490.8 kJ/mol, or -1.696 eV/atom (orthorhombic, 298 K).", "Measured: volume 22.58 Å³/atom (diffraction)."], "notes_on_the_results": {"notes": ["Through its 4 Cl, Be shares edges with 2 Be.", "The strongest bonds, judged by their lengths, form chains, and the shortest contact between those is Cl–Cl at 3.69 Å.", "The crystal lies 16 meV per atom above another structure of this formula, a measured one (COD 1526854) in space group I4_1/acd. That structure has a formation energy of −1.707 eV per atom and 20.8 Å³ per atom, and is listed with 48 atoms in its primitive cell. On its own mesh of k-points, that structure's gap is 6.8 eV in r²SCAN+rVV10.", "No moments survive from a start with parallel spins.", "The band gap is indirect, from a point near k = (0.53, 0, 0) to Γ. The least direct gap lies at Γ. Here k is in the reciprocal axes of the conventional cell."]}, "run_times": {"relaxation_and_ground_state": ["r²SCAN+rVV10 single point (6 atoms, 72 k-points, spin-polarised): 5 s on 4 vCPUs (AMD EPYC).", "r²SCAN+rVV10 relaxation (6 atoms, 72 k-points, 8 steps): 15 s on 4 vCPUs (AMD EPYC).", "r²SCAN+rVV10 relaxation (6 atoms, 300 k-points, 2 steps): 5 s on 16 vCPUs (AMD EPYC).", "r²SCAN+rVV10 single point with band energies, 2 runs (6 atoms, 75 k-points): 5 s (bands at 11 k-points) and 8 s (bands at 96 k-points) on 4 vCPUs (AMD EPYC).", "Together these used 3.5 vCPU-minutes."]}}